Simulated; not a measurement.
{"material": "amorphous Si₇₇Al₂₃ oxide", "family": "silicate glasses and oxynitrides", "design": {"base": "Si", "second": "Al", "second_percent": 23, "third": null, "third_percent": 0, "fourth": null, "fourth_percent": 0, "nitrogen": 0}, "nominal_atomic_percent": {"Al": 7.97, "O": 65.34, "Si": 26.69}, "method": "One cell of this glass, which learned potentials quenched from the melt and DFT then relaxed. One cell's values scatter about the glass's. Springs kept the hot anions from pairing. So fast a quench leaves more disorder than a real glass has, and the composition may really crystallise or unmix. VASP then calculated the cells in r²SCAN+rVV10 at one k-point, without spin. A cell counts as relaxed if no force is over 0.15 eV/Å. A learned potential proposes how the ions follow a strain or a field, and directions in which it slides are pinned. That can leave one cell's modulus a fifth too high. The moduli are Voigt's averages, an upper bound. Neighbours are counted within 1.32 times the cation's usual distance to its three nearest anions, and their means are over the cations. The mean bond length averages each kind of bond's median. The formation energy is from the elements' crystals and molecules, whose runs had their own cutoff and k-meshes, with no correction. The electrons' responses are plain r²SCAN's. The spectrum is of independent electrons on a finer mesh, with the empty bands raised by HSE06's shift. Tauc's line is fitted where α is 30,000 to 200,000 per cm, and no gap is given where it ends well below the cells' lowest transitions. The index is at 633 nm, from ε∞ in a finite field, with that spectrum's dispersion.", "check_against_measurements": {"summary": "Against measurements on dense films and bulk glasses of oxides and oxynitrides, this method's mean error, and its root-mean-square error in a change, were: density 1% low and 5% (45 cases); Young's modulus 18% low and 21% (29 cases); index 1% high and 3% (34 cases); dielectric constant κ 3% low and 37% (76 cases); Tauc gap 13% low and 23% (31 cases, and 1 with no value). Over amorphous materials of all sorts, they were 1% high and 2% for 50 bond lengths, and 1% high and 13% for 53 coordination numbers. No formation energy or thermal conductivity was compared.", "properties": {"density": {"bar": "met", "least_change_taken_as_resolved": "12%"}, "Young's modulus": {"bar": "missed, with an error in a change of 21% (23% among films), against a bar of 11% and 64% for predicting no change", "least_change_taken_as_resolved": "26%"}, "refractive index": {"bar": "missed, with an error in a change of 4.1% among films, against a bar of 3.5% and 19% for predicting no change", "least_change_taken_as_resolved": "7%"}, "dielectric constant κ": {"bar": "missed, with an error in a change of 37% (45% among films), against a bar of 15% and 90% for predicting no change", "least_change_taken_as_resolved": "57%"}, "Tauc gap": {"bar": "missed, with an error in a change of 23%, against a bar of 9% and 39% for predicting no change", "least_change_taken_as_resolved": "26%"}, "mean bond length": {"bar": "missed, with an error in a change of 2.7% among films, against a bar of 2% and 22% for predicting no change", "least_change_taken_as_resolved": "4%"}, "mean coordination number": {"bar": "missed, with an error in a change of 13% (15% among films), against a bar of 10% and 69% for predicting no change", "least_change_taken_as_resolved": "17%"}}}, "atoms_in_the_cell": {"Al": 8, "O": 66, "Si": 27}, "density_g_per_cm3": 2.315, "youngs_modulus_gpa": 79.189, "mean_coordination": 4.029, "mean_bond_length_angstrom": 1.649, "formation_energy_ev_per_atom": -2.979, "static_dielectric_constant": 4.276, "refractive_index": 1.49, "tauc_gap_ev": 7.047, "bulk_modulus_gpa": 51.954, "shear_modulus_gpa": 31.778, "electronic_dielectric_constant": 2.195, "hse06_gap_between_levels_at_gamma_ev": 6.36, "failures": [], "structure_from_the_learned_potential": {"cubic_cell_side_angstrom": 11.348, "positions_angstrom": {"Al": [[7.098, 10.232, 3.455], [1.221, 10.771, 9.48], [5.797, 10.881, 0.4], [9.255, 5.94, 3.028], [3.805, 2.677, 6.679], [4.352, 7.818, 11.114], [10.204, 8.061, 0.916], [3.028, 0.995, 4.666]], "O": [[7.909, 5.037, 5.412], [3.527, 4.864, 9.341], [5.645, 10.678, 8.509], [9.312, 4.159, 7.411], [1.248, 9.091, 9.057], [3.53, 2.74, 1.506], [9.627, 6.395, 1.349], [11.082, 1.883, 0.392], [4.192, 7.464, 9.437], [6.403, 5.732, 9.753], [1.72, 6.569, 9.526], [10.577, 8.813, 4.976], [8.773, 8.774, 0.312], [6.986, 2.747, 4.654], [10.223, 4.315, 0.015], [0.095, 2.759, 6.933], [2.516, 8.383, 11.338], [3.543, 2.443, 10.317], [9.252, 0.002, 0.874], [1.257, 7.423, 5.635], [3.051, 6.452, 7.246], [9.433, 1.108, 9.851], [10.703, 8.752, 2.375], [1.064, 0.602, 8.226], [5.211, 6.533, 0.556], [10.136, 6.531, 6.393], [5.41, 3.848, 0.115], [7.59, 5.046, 0.58], [7.087, 8.291, 9.252], [4.521, 9.592, 0.408], [1.033, 3.648, 1.695], [2.357, 3.015, 8.068], [8.9, 6.344, 10.094], [2.165, 10.527, 1.657], [5.237, 1.123, 0.485], [2.926, 3.912, 3.667], [11.316, 10.843, 10.674], [1.231, 3.687, 10.39], [2.678, 10.971, 10.447], [10.672, 6.331, 3.947], [5.986, 6.889, 5.565], [2.323, 1.697, 6.098], [4.119, 4.195, 5.994], [6.478, 0.703, 6.347], [3.924, 8.472, 5.854], [6.925, 10.198, 1.67], [1.982, 1.512, 3.189], [7.093, 1.49, 8.753], [3.305, 6.278, 4.599], [8.265, 10.498, 8.228], [8.785, 4.228, 3.097], [8.812, 10.208, 3.67], [0.068, 10.933, 3.439], [5.515, 5.013, 3.885], [7.153, 10.658, 10.681], [7.875, 6.369, 7.683], [7.707, 6.686, 3.453], [6.474, 9.017, 6.834], [6.384, 0.441, 3.677], [4.63, 1.766, 7.851], [4.544, 1.755, 5.031], [6.001, 9.165, 4.259], [9.553, 2.863, 5.187], [9.262, 1.403, 7.327], [11.345, 7.711, 11.07], [2.622, 10.743, 4.232]], "Si": [[6.882, 9.604, 8.28], [1.601, 11.114, 3.047], [11.036, 7.273, 5.199], [8.514, 0.723, 8.599], [6.155, 1.371, 4.91], [5.894, 0.824, 7.887], [3.179, 6.378, 8.832], [9.858, 2.763, 6.768], [8.154, 10.199, 0.523], [2.882, 9.999, 0.313], [8.328, 3.587, 4.462], [5.561, 8.474, 5.618], [10.288, 0.607, 11.129], [1.246, 7.959, 10.171], [7.558, 6.732, 9.222], [8.896, 5.581, 6.761], [3.992, 4.828, 4.532], [4.517, 2.513, 0.254], [2.643, 3.545, 9.605], [6.093, 5.298, 11.301], [9.081, 5.465, 0.105], [0.2, 3.415, 0.281], [2.314, 3.026, 2.469], [2.857, 7.222, 5.839], [6.687, 6.002, 4.455], [10.311, 9.68, 3.612], [1.336, 1.894, 7.398]]}}, "structure_relaxed_by_dft": {"cubic_cell_side_angstrom": 11.334, "positions_angstrom": {"Al": [[7.083, 10.216, 3.45], [1.215, 10.756, 9.462], [5.787, 10.857, 0.413], [9.244, 5.94, 3.018], [3.8, 2.683, 6.672], [4.338, 7.807, 11.116], [10.193, 8.046, 0.911], [3.024, 1.002, 4.661]], "O": [[7.902, 5.038, 5.393], [3.539, 4.858, 9.347], [5.639, 10.669, 8.499], [9.278, 4.151, 7.402], [1.237, 9.079, 9.03], [3.503, 2.729, 1.499], [9.613, 6.388, 1.341], [11.077, 1.875, 0.398], [4.194, 7.463, 9.435], [6.386, 5.712, 9.741], [1.725, 6.556, 9.51], [10.572, 8.806, 4.973], [8.759, 8.755, 0.312], [6.985, 2.746, 4.664], [10.212, 4.306, 0.011], [0.099, 2.78, 6.929], [2.505, 8.374, 11.313], [3.548, 2.424, 10.297], [9.237, 0.0, 0.877], [1.257, 7.402, 5.639], [3.065, 6.431, 7.239], [9.437, 1.102, 9.836], [10.69, 8.748, 2.367], [1.054, 0.618, 8.23], [5.195, 6.518, 0.565], [10.113, 6.527, 6.386], [5.401, 3.833, 0.127], [7.579, 5.034, 0.582], [7.074, 8.278, 9.247], [4.509, 9.575, 0.409], [1.02, 3.662, 1.701], [2.365, 3.019, 8.055], [8.884, 6.326, 10.074], [2.158, 10.516, 1.653], [5.224, 1.11, 0.507], [2.926, 3.908, 3.666], [11.311, 10.816, 10.675], [1.237, 3.672, 10.378], [2.674, 10.96, 10.423], [10.658, 6.325, 3.94], [5.981, 6.878, 5.563], [2.32, 1.695, 6.091], [4.13, 4.196, 5.987], [6.474, 0.695, 6.334], [3.919, 8.466, 5.864], [6.913, 10.174, 1.672], [1.972, 1.513, 3.187], [7.094, 1.495, 8.738], [3.314, 6.283, 4.588], [8.259, 10.484, 8.22], [8.774, 4.232, 3.078], [8.794, 10.19, 3.671], [0.065, 10.924, 3.445], [5.516, 5.01, 3.864], [7.138, 10.645, 10.671], [7.846, 6.363, 7.665], [7.705, 6.696, 3.447], [6.471, 9.008, 6.827], [6.373, 0.442, 3.664], [4.632, 1.775, 7.838], [4.537, 1.76, 5.023], [5.986, 9.149, 4.252], [9.559, 2.881, 5.169], [9.257, 1.402, 7.304], [11.326, 7.694, 11.048], [2.629, 10.733, 4.225]], "Si": [[6.876, 9.591, 8.277], [1.597, 11.104, 3.045], [11.025, 7.262, 5.198], [8.517, 0.725, 8.583], [6.148, 1.372, 4.9], [5.891, 0.828, 7.874], [3.19, 6.369, 8.826], [9.848, 2.768, 6.753], [8.141, 10.181, 0.525], [2.872, 9.989, 0.306], [8.322, 3.586, 4.443], [5.554, 8.462, 5.619], [10.282, 0.6, 11.122], [1.239, 7.946, 10.145], [7.538, 6.718, 9.207], [8.874, 5.577, 6.752], [3.996, 4.828, 4.524], [4.505, 2.5, 0.26], [2.652, 3.538, 9.596], [6.08, 5.281, 11.292], [9.067, 5.452, 0.102], [0.203, 3.409, 0.282], [2.3, 3.031, 2.471], [2.857, 7.212, 5.84], [6.682, 6.003, 4.443], [10.297, 9.67, 3.61], [1.334, 1.903, 7.389]]}}, "run_times": ["melt and quench on the learned potential PET-MAD-S 1.6, 4 runs (98 to 101 atoms): 3,274 to 3,448 s each on 4 vCPUs (Intel Xeon).", "r²SCAN+rVV10 relaxation in VASP, 6 runs (98 to 101 atoms): 310 to 421 s each on 16 vCPUs (AMD EPYC, Intel Xeon).", "r²SCAN response to a field in VASP, 4 runs (101 atoms): 660 to 1,147 s each on 16 vCPUs (AMD EPYC, Intel Xeon).", "r²SCAN response to a field in VASP (again, by damped steps, as the Born charges had missed their sum rule), 2 runs (101 atoms): 1,655 to 1,709 s each on 16 vCPUs (AMD EPYC).", "r²SCAN+rVV10 force constants in VASP, 4 runs (101 atoms): 581 to 666 s each on 16 vCPUs (AMD EPYC).", "r²SCAN+rVV10 elastic constants in VASP, 6 runs (98 to 101 atoms): 578 to 1,031 s each on 16 vCPUs (AMD EPYC, Intel Xeon).", "HSE06 levels in VASP, 4 runs (101 atoms): 96 to 204 s each on 16 vCPUs (AMD EPYC, Intel Xeon).", "r²SCAN optical spectrum in VASP, 4 runs (101 atoms): 370 to 438 s each on 16 vCPUs (AMD EPYC, Intel Xeon).", "melt and quench on the learned potential PET-MAD-S 1.6 (with VASP's single points, to correct its pressure), 2 runs (101 atoms): 5,660 to 5,827 s each on 4 vCPUs (AMD EPYC)."]}